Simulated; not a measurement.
{"formula": "In2F3", "space_group": "C2/m", "property": "surface energy and band edges", "of": {"face": "(2 0 -1)", "termination": "F, with In at 1.13 Å beneath it as cut"}, "method": {"name": "r²SCAN on a slab, with HSE06 for the band edges that are marked so", "program": "dft", "known_error": "In our tests on ten faces, ionisation energies were on average 0.4 eV off in HSE06 and 0.8 in r²SCAN, and up to 1.1 and 1.7 too low (MgO), and seven faces' affinities 0.3 and 0.4 eV off on average, and up to 0.9 and 1.2; the surface energy is untested."}, "notes": ["The cut breaks 6.1 In–F (2.19 Å) bonds per nm², for the two new faces together.", "The slab is bare and stoichiometric. A learned potential (PET-OMat) chose its cut and starting positions, from which r²SCAN relaxed it, with its middle held. A reconstruction may have been missed.", "The remaining notes are on the crystal's structure and ground state.", "The gap of a halide in r²SCAN is typically 25 to 35% too narrow, by our tests."], "values": {"surface_energy_J_per_m2": 0.3, "ionisation_energy_eV": 5.03, "electron_affinity_eV": 3.75, "ionisation_energy_hse06_eV": 5.2, "electron_affinity_hse06_eV": 3.48, "gap_at_face_eV": 1.28, "tensile_surface_stress_averaged_over_directions_N_per_m": -0.4, "outer_atoms_move_out_from_slab_middle_A": {"F": -0.15}}, "structure": {"cell": {"a": 15.227, "b": 4.276, "c": 5.999, "beta": 112.8}, "sites": [["In", "4i", 0.0349, 0, 0.2507], ["In", "4i", 0.2676, 0, 0.7979], ["F", "4i", 0.0874, 0, 0.6434], ["F", "4i", 0.1932, 0, 0.377], ["F", "4i", 0.438, 0, 0.6792]], "relaxed_in": "r²SCAN", "starting_structure": "a calculated one from the Alexandria database", "slab": {"atoms": 40, "thickness_A": 22.0, "surface_cell": {"a": 4.28, "b": 7.95, "gamma": 74.4}}}, "ground_state": {"method": "r²SCAN", "program": "dft", "energy_above_hull_meV_per_atom": 1, "magnetic_order": "none"}, "run_times": {"this_property": ["The learned potential PET-OMat, first guess at the structure, which DFT may not use (10 atoms): 12 s on 4 vCPUs (AMD EPYC).", "The learned potential PET-OMat, screening and relaxations of candidate slabs, 3 runs (at most 128 atoms): from 73 s (1 face) to 7.2 min (14 faces) on 16 vCPUs (AMD EPYC), summing to 9.7 min.", "r²SCAN relaxation in a fixed cell, 6 runs (cell with vacuum): from 7 s (20 atoms, 12 k-points, 9 steps) to 33 s (50 atoms, 9 k-points, 6 steps) on 16 vCPUs (AMD EPYC), summing to 89 s.", "r²SCAN single point, 5 runs (cell with vacuum): from 5 s (20 atoms, 20 k-points) to 28 s (50 atoms, 12 k-points) on 16 vCPUs, summing to 56 s.", "r²SCAN single point, 7 runs: from 11 s (10 atoms, 80 k-points) to 43 s (30 atoms, 6 k-points, cell with vacuum) on 4 vCPUs (Intel Xeon), summing to 2.7 min.", "r²SCAN single point with band energies, 3 runs (cell with vacuum): from 28 s (50 atoms, 12 k-points, bands at 29 k-points) to 63 s (30 atoms, 20 k-points, bands at 46 k-points) on 16 vCPUs, summing to 2.4 min.", "r²SCAN single point with band energies, 2 runs (10 atoms, bands at 1 k-point): 6 s (48 k-points) and 8 s (100 k-points) on 4 vCPUs (Intel Xeon).", "HSE06 single point with band energies (10 atoms, 100 k-points, bands at 3 k-points): 22 s on 16 vCPUs (AMD EPYC).", "HSE06 single point, 3 runs (cell with vacuum): from 13 s (20 atoms, 9 k-points) to 67 s (30 atoms, 9 k-points) on 16 vCPUs, summing to 1.8 min.", "Together these used 4.6 vCPU-hours.", "These runs were for 3 cuts of its faces together."]}}